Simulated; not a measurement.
{"formula": "MnFe6Ge", "space_group": "P-6m2", "property": "relaxed structure and formation energy", "method": {"name": "r²SCAN", "program": "our DFT code", "known_error": "On magnetic metals in our tests, it missed measured formation enthalpies by 0.08 eV per atom and volumes by 2% on average. Its competing phases and elements may have used one too. Put on one zero, their energies agreed within 0.13 meV per atom in nine of ten, but about one magnetic run in fifty ended in another state."}, "notes": ["A learned potential took the relaxation's first steps, and DFT finished it. No distortion of lower symmetry was looked for, except any that an order of spins or orbitals brings, so the crystal may be unstable against one.", "The hull is built from a list of measured and predicted phases of these elements, in the same method. Most of those were relaxed by a learned potential and then loosely by DFT, which in a few left the potential's cell as it was.", "In our tests the cohesive energies of 22 transition metals missed by 0.4 eV per atom on average, and a compound carries its elements' errors in proportion.", "The states at the Fermi level are averaged over about 0.1 eV.", "A label such as Fe1 counts that element's sites, in the structure's order.", "The formation energy is relative to antiferromagnetic δ-Mn (lower in r²SCAN than its usual form), ferromagnetic bcc Fe and diamond Ge.", "Our list of phases has no other structure of this formula, so none was compared.", "r²SCAN puts the magnetic metals Cr, Fe and Co too low in energy beside many of their compounds, so one that has been made can seem unstable, most of all where that element is among its competing phases. In our tests, the formation energies of CoSb, Co₂P, Zr₂Co, HfCo₂, FeGe, FeSi and Cr₃Si lay about 0.1 to 0.2 eV per atom above measured ones, but those of Pt's alloys with Cr or Fe (CrPt₃, FePt, FePt₃ and Fe₃Pt) lay about as far below.", "r²SCAN can give a metal moments that are too large, or that the real one lacks, and can choose the wrong order."], "structure": {"cell": {"a": 5.163, "c": 4.209}, "sites": [["Mn", "1a", 0, 0, 0], ["Fe", "3j", 0.507, 0.493, 0], ["Fe", "3k", 0.8251, 0.1749, 0.5], ["Ge", "1d", "1/3", "2/3", 0.5]], "relaxed_in": "r²SCAN", "before_relaxation": {"source": "a calculated one from the Alexandria database", "space_group": "P-6m2", "cell": {"a": 5.108, "c": 4.115}, "sites": [["Mn", "1a", 0, 0, 0], ["Fe", "3j", 0.506, 0.494, 0], ["Fe", "3k", 0.8286, 0.1714, 0.5], ["Ge", "1d", "1/3", "2/3", 0.5]]}}, "values": {"formation_energy_eV_per_atom": 0.059, "energy_above_hull_meV_per_atom": 127, "cohesive_energy_eV_per_atom": 4.33, "band_gap_eV": 0.0, "states_at_fermi_level_per_eV_per_atom": 0.52, "unenhanced_sommerfeld_coefficient_mJ_per_K2_per_mol_of_atoms": 1.22, "density_g_per_cm3": 7.91, "volume_Å3_per_atom": 12.15, "magnetic_order": "ferrimagnetic", "kind_of_order_is_decided_in_this_method": true, "net_moment_μB_per_formula_unit": 10.35, "dimensions_of_bonding": 3, "is_polar": false, "nearest_neighbours_Å": {"Fe–Fe": 2.45, "Fe–Ge": 2.58, "Mn–Fe": 2.58}, "neighbours": {"Mn": "12 Fe (6 at 2.58 and 6 at 2.62 Å) [anticuboctahedron]", "Fe1": "8 Fe (2 at 2.47, 4 at 2.54 and 2 at 2.69 Å), 2 Mn at 2.58 Å and 2 Ge at 2.62 Å [anticuboctahedron]", "Fe2": "8 Fe (2 at 2.45, 4 at 2.54 and 2 at 2.71 Å), 2 Ge at 2.58 Å and 2 Mn at 2.62 Å [anticuboctahedron]", "Ge": "12 Fe (6 at 2.58 and 6 at 2.62 Å) [anticuboctahedron]"}, "shortest_distances_of_other_pairs_Å": {"Mn–Ge": 3.65}, "lowest_mixture_of_other_formulas": [{"formula": "Fe9Ge", "space_group": "C2/m", "share_of_atoms": 0.625, "formation_energy_eV_per_atom": -0.05, "structure_is_by_analogy": true}, {"formula": "Fe15Ge", "space_group": "Cmmm", "share_of_atoms": 0.2, "formation_energy_eV_per_atom": -0.034, "structure_is_by_analogy": true}, {"formula": "Mn5Ge2", "space_group": "Ibam", "share_of_atoms": 0.175, "formation_energy_eV_per_atom": -0.169, "structure_is_from": "the Materials Project"}], "energy_above_that_mixture_meV_per_atom": 127}, "repeats": [{"of": "relaxation and ground state", "report": ["VASP relaxed MnFe₆Ge again in r²SCAN, from our DFT code's structure but with its own starting spins, with VASP's own PAW files and energies of the elements. Our DFT code's values are in brackets.", "It has space group P-6m2, with a = 5.162 Å (5.163 Å), c = 4.208 Å (4.209 Å), and no atom shifted by more than 0.001 Å within the cell.", "Formation energy: 0.059 eV per atom (0.059).", "Volume: 12.14 Å³ per atom (12.15).", "Gap: 0.00 eV (0.00).", "Net moment: 10.39 μB per formula unit (10.35).", "Largest site moment: 3.90 μB (3.90).", "Magnetism: ferrimagnetic, with a net moment of 10.39 μB per formula unit (μ₀M = 1.247 T). Spins are parallel out to 2.54 Å, and opposed in all of the Fe1–Mn pairs at 2.58 Å and in all of the Fe2–Mn pairs at 2.62 Å. The moments within atomic spheres, whose radii are about 0.4 of each atom's shortest bond and so grow with it, are Mn −3.90, Fe1 2.53, Fe2 2.52, Ge −0.16 μB.", "This is the lowest state found from 24 collinear starts. On the structure relaxed from parallel spins, rougher runs with fewer k-points give the states these energies in meV per Mn or Fe atom, by the share of pairs that are opposed: this order (none of Fe2–Fe2 at 2.48 Å, none of Fe1–Fe2 at 2.57 Å and all of Fe1–Mn at 2.63 Å), −28; parallel, 0; none of Fe2–Fe2 at 2.48 Å, none of Fe1–Fe2 at 2.57 Å and 1/3 of Fe1–Mn at 2.63 Å, +27. With each relaxed and with the full k-points, this state lies 40 meV per Mn or Fe atom below parallel spins. The list leaves out further states, from +95 up."], "run_times": {"this_calculation": ["The learned potential PET-OMat, finite-difference Hessian to precondition DFT's relaxation, 5 runs (8 atoms): 8 to 14 s each on 4 vCPUs, summing to 51 s."]}}], "run_times": {"relaxation_and_ground_state": ["The learned potential PET-OMat, first guess at the structure, which DFT may not use (8 atoms): 8 s on 4 vCPUs (Intel Xeon).", "Our DFT code, r²SCAN single point, 19 runs (8 atoms, spin-polarised): from 6 s (150 k-points) to 50 s (576 k-points, light settings) on 4 vCPUs, summing to 7.6 min.", "Our DFT code, r²SCAN single point, 7 runs (spin-polarised, light settings): from 8 s (16 atoms, 320 k-points) to 72 s (8 atoms, 576 k-points) on 16 vCPUs, summing to 2.5 min.", "Our DFT code, r²SCAN single point (8 atoms, 576 k-points, spin-polarised, light settings): 4 s on one H100 GPU.", "Our DFT code, r²SCAN relaxation, 3 runs (8 atoms, spin-polarised): from 24 s (441 k-points, 6 steps) to 61 s (576 k-points, 8 steps) on 4 vCPUs, summing to 2.0 min.", "Our DFT code, r²SCAN relaxation (8 atoms, 1,200 k-points, spin-polarised, 4 steps): 21 s on 16 vCPUs (Intel Xeon).", "Our DFT code, r²SCAN single point (8 atoms, 576 k-points, spin-polarised, light settings): 68 s on 4 vCPUs (AMD EPYC).", "Our DFT code, r²SCAN relaxation, with its SCF unconverged (8 atoms, 441 k-points, spin-polarised): 8.1 min on 4 vCPUs (Intel Xeon 6975P-C).", "Our DFT code, r²SCAN relaxation (8 atoms, 441 k-points, spin-polarised, 10 steps): 2.8 min on one H100 GPU.", "Our DFT code, r²SCAN single point with band energies (8 atoms, 1,200 k-points, bands at 209 k-points, spin-polarised): 98 s on 4 vCPUs (Intel Xeon Platinum 8488C).", "Together these used 2.1 vCPU-hours and 2.9 min of an H100."]}}